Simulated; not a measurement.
{"formula": "KSb", "space_group": "P2_1/c", "property": "relaxed structure and ground state", "method": {"name": "SCAN", "program": "VASP 6.6.1", "in_general": "The crystal is relaxed with density functional theory in VASP, a plane-wave PAW code, using SCAN, a meta-GGA functional, with spin. DFT starts from a learned potential's guess (PET-MAD or PET-OMat) where that lies near the starting structure, and from the starting structure too where the guess goes far. A few collinear magnetic orders are tried wherever a moment survives, and the relaxation keeps the starting symmetry unless such an order lowers it. All this is at 0 K, for perfectly ordered crystals, without zero-point energy, spin–orbit coupling, a Hubbard U or long-range dispersion forces. VASP gives the energies, forces and stresses, and our own optimiser moves the atoms and the cell, with the stress corrected for the finite cutoff."}, "values": {"volume_Å3_per_atom": 38.1, "density_g_per_cm3": 3.51, "formation_energy_eV_per_atom": -0.521, "band_gap_eV": 0.82, "least_direct_gap_eV": 0.84, "magnetic_order": "none"}, "structure": {"cell": {"a": 7.19, "b": 6.971, "c": 13.413, "beta": 114.93}, "sites": [["K", "4e", 0.2197, 0.0988, 0.3308], ["K", "4e", 0.2419, 0.6679, 0.533], ["Sb", "4e", 0.3218, 0.1689, 0.6234], ["Sb", "4e", 0.321, 0.5981, 0.2859]], "relaxed_in": "SCAN", "starting_structure": "a measured one from the Crystallography Open Database", "before_relaxation": {"space_group": "P2_1/c", "cell": {"a": 7.156, "b": 6.917, "c": 13.355, "beta": 115.17}, "sites": [["K", "4e", 0.2189, 0.101, 0.3318], ["K", "4e", 0.2395, 0.6668, 0.5317], ["Sb", "4e", 0.3191, 0.1662, 0.6231], ["Sb", "4e", 0.3222, 0.6009, 0.2865]]}}, "measured": ["Measured at an unlisted temperature: a = 7.156 Å, b = 6.917 Å, c = 13.355 Å and β = 115.17° (Zeitschrift für Kristallographie 155, 307, 1981; COD 8103558). The relaxed volume is 1.9% larger. In the measured cell, the relaxed fractional coordinates put every atom within 0.03 Å of its measured place."], "notes_on_the_results": {"notes": ["Relaxed KSb: space group P2_1/c, 16 atoms in the primitive cell, 38.10 Å³ per atom, 3.51 g/cm³", "Neighbours: K1 has 6 Sb at 3.53 to 3.71 Å and 2 K at 3.87 and 4.00 Å [1 more Sb at 4.21 Å]. K2 has 6 Sb at 3.57 to 3.87 Å and 3 K (1 at 3.87, 1 at 3.97 and 1 at 4.00 Å) [1 more Sb at 4.35 Å]. Sb1 has 2 Sb at 2.84 and 2.87 Å (110° apart) and 6 K at 3.55 to 3.87 Å [1 more K at 4.35 Å]. Sb2 has 2 Sb at 2.84 and 2.87 Å (114° apart) and 6 K at 3.53 to 3.67 Å [1 more K at 4.21 Å].", "Formation energy: −0.521 eV per atom, from bcc K (space group Im-3m) and rhombohedral Sb (space group R-3m).", "Magnetism: no moments survive from a start with parallel spins.", "Band gap (SCAN): 0.82 eV, indirect, from a point near k = (0.12, 0, 0.25) to a point near k = (0.25, 0, −0.06). At their nearest, the two edges' k-points lie 0.15 Å⁻¹ apart. The least direct gap is 0.84 eV, at a point near k = (0.22, 0, −0.01). Here k is in the reciprocal axes of the conventional cell."]}, "run_times": {"this_calculation": ["VASP, SCAN single point (16 atoms, 12 k-points, spin-polarised, light settings): 80 min on 4 vCPUs (AMD EPYC).", "The learned potential PET-OMat, finite-difference Hessian to precondition DFT's relaxation, 2 runs (16 atoms): 15 to 19 s each on 4 vCPUs (AMD EPYC).", "VASP, SCAN relaxation, 2 runs (16 atoms): 28 min (36 k-points, 6 steps) and 33 min (18 k-points, 9 steps) on 16 vCPUs (AMD EPYC).", "VASP, SCAN single point with band energies (16 atoms, 36 k-points, bands at 146 k-points): 41 min on 16 vCPUs (AMD EPYC).", "Together these used 33 vCPU-hours."]}}